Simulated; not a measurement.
{"formula": "NaLiZnF4", "space_group": "Cmcm", "property": "band gap", "method": {"name": "HSE06, without phonons or spin–orbit coupling, but for the values that name the coupling", "program": "dft"}, "values": {"band_gap_eV": 7.32, "gap_type": "direct", "valence_top_at": "Γ", "conduction_bottom_at": "Γ", "least_direct_gap_eV": 7.32, "band_gap_with_spin_orbit_eV": 7.31}, "structure": {"cell": {"a": 5.956, "b": 9.181, "c": 6.37}, "sites": [["Na", "4a", 0, 0, 0], ["Li", "4c", 0, 0.3503, 0.25], ["Zn", "4c", 0, 0.6499, 0.25], ["F", "8f", 0, 0.2466, 0.0046], ["F", "8g", 0.2265, 0.4974, 0.25]], "relaxed_in": "r²SCAN", "starting_structure": "a calculated one from the Alexandria database"}, "ground_state": {"method": "r²SCAN", "program": "dft", "energy_above_hull_meV_per_atom": 80, "band_gap_eV": 5.67, "magnetic_order": "none"}, "notes_on_the_results": {"notes": ["The gap with spin–orbit coupling is HSE06's, less the 0.01 eV that the coupling takes from the gap in r²SCAN on this structure."], "on_the_method": {"known_error": "In our tests on 19 halides to which it gave over 6 eV, HSE06 was 2 eV narrower than the measured gap on average."}}, "run_times": {"this_property": ["HSE06 single point with band energies (14 atoms, 36 k-points, bands at 3 k-points): 17 s on 16 vCPUs (Intel Xeon).", "r²SCAN+SOC single point with band energies (14 atoms, 60 k-points, with a search for the band edges over many further k-points): 13 s on 16 vCPUs (Intel Xeon).", "Together these used 8.0 vCPU-minutes.", "Of these, the runs added for a study of the band edges with spin–orbit coupling (methods run: r²SCAN+SOC) used 3.5 vCPU-minutes.", "A calculation may also rest on runs that weren't added for it."]}}